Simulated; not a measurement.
{"material": "amorphous B₀.₈Hf₀.₂O₁.₆ on 4H-SiC", "family": "amorphous insulators on GaN and silicon carbide", "design": {"channel": "4H-SiC", "host": "B", "guest": "Hf", "share": 0.2, "nitrogen": 0}, "what": "one periodic stack of amorphous B₀.₈Hf₀.₂O₁.₆ and 4H-SiC(0001), with two interfaces", "formula": "Hf9B36C120H24O84Si120", "method": "Quenched from the melt with the learned potential PET-MAD, and partly relaxed in r²SCAN with the channel's inner planes held. The barriers use this stack's line-up, HSE06 edges for the channel, and dielectric-dependent PBE0 edges for the vibrating glass. The channel is two mirrored halves, whose backs are capped with hydrogen and face each other across a gap.", "check_against_measurements": {"summary": "Barriers for holes were compared with 18 photoemission values from three groups, mostly of simple oxides on GaN. A change of insulator within one group's values was 0.63 eV off, against 1.03 eV for predicting no change, but among the metal oxides alone it was hardly better than predicting no change. Barriers for electrons failed the same check (1.6 eV off, no better than no change), and oxynitrides, the interface's own dipole and the other properties are unchecked.", "properties": {"barrier for holes": {"bar": "missed, with an error in a change of 0.63 eV, where 0.5 was allowed and predicting no change gives 1.03", "least_change_taken_as_resolved": "0.65 eV"}}, "failed": {"barrier for electrons": "an error in a change of 1.63 eV, against a bar of 0.50 and 1.60 for predicting no change"}}, "known_limit": "Against 12 measured cases on GaN and SiC, ten of this method's conduction edges were within about 0.8 eV, as often high as low. MgO's was about 3 eV too low, and that of an oxide of Al and Ti 1.5 eV too high. So a change in the barrier for electrons between insulators was no better than predicting none.", "caveats": ["By our own rule, a cell is partly crystallised if its cations' strongest Bragg peak is over half a perfect crystal's. Glassy ones have 0.15 to 0.4 of it, and some lie between.", "The hybrid's gaps of these glasses can miss those of real films by about 2 eV either way. Silica's is 9.9 eV against a measured 8.9 (Afanas'ev and Stesmans, 2000), and MgO's barriers on GaN are 2.3 eV for holes and 0.1 for electrons, against a measured 1.2 and 2.8 (Supardan and colleagues, 2019)."], "quench_ps": 13.8, "partly_crystallised": false, "strongest_bragg_peak_of_the_cations": 0.168, "barriers_ev": {"electrons": 2.057, "holes": 3.842}, "r2scan_gap_at_one_k_point_ev": 2.367, "largest_force_left_ev_angstrom": 0.08, "structure_from_learned_potential": {"lattice_angstrom": [[9.228, 5.328, 0.0], [-9.228, 5.328, 0.0], [0.0, 0.0, 47.349]], "sites_fractional": [["Si", 0.9913, 0.4966, 0.58], ["Si", 0.1574, 0.8322, 0.5786], ["Si", 0.9985, 0.0021, 0.5784], ["Si", 0.1713, 0.3367, 0.5783], ["Si", 0.3326, 0.6694, 0.5784], ["Si", 0.3361, 0.1639, 0.5788], ["Si", 0.4944, 0.4977, 0.5781], ["Si", 0.6647, 0.8343, 0.5778], ["Si", 0.4967, 0.0023, 0.578], ["Si", 0.6711, 0.3378, 0.5784], ["Si", 0.8362, 0.6719, 0.577], ["Si", 0.8347, 0.1647, 0.5796], ["C", 0.1617, 0.665, 0.5671], ["C", 0.3282, 0.9961, 0.565], ["C", 0.1697, 0.1683, 0.5661], ["C", 0.3328, 0.504, 0.5644], ["C", 0.4982, 0.8359, 0.5654], ["C", 0.5008, 0.333, 0.5658], ["C", 0.664, 0.6654, 0.566], ["C", 0.8316, 0.9993, 0.5647], ["C", 0.6676, 0.168, 0.566], ["C", 0.8331, 0.5029, 0.5644], ["C", 0.9987, 0.8374, 0.5637], ["C", 0.001, 0.3344, 0.5665], ["Si", 0.1653, 0.6659, 0.5262], ["Si", 0.3319, 0.9991, 0.5254], ["Si", 0.1673, 0.1668, 0.5259], ["Si", 0.333, 0.5007, 0.5252], ["Si", 0.4997, 0.834, 0.5255], ["Si", 0.5001, 0.3331, 0.5257], ["Si", 0.6662, 0.6663, 0.5257], ["Si", 0.833, 0.9999, 0.5254], ["Si", 0.6671, 0.1669, 0.5259], ["Si", 0.8335, 0.5004, 0.5252], ["Si", 0.0001, 0.8344, 0.5249], ["Si", 0.0001, 0.3337, 0.5262], ["C", 0.1667, 0.5, 0.5124], ["C", 0.3333, 0.8333, 0.5124], ["C", 0.1667, 1.0, 0.5124], ["C", 0.3333, 0.3333, 0.5124], ["C", 0.5, 0.6667, 0.5124], ["C", 0.5, 0.1667, 0.5124], ["C", 0.6667, 0.5, 0.5124], ["C", 0.8333, 0.8333, 0.5124], ["C", 0.6667, 1.0, 0.5124], ["C", 0.8333, 0.3333, 0.5124], ["C", 0.0, 0.6667, 0.5124], ["C", 0.0, 0.1667, 0.5124], ["Si", 0.1667, 0.5, 0.4724], ["Si", 0.3333, 0.8333, 0.4724], ["Si", 0.1667, 1.0, 0.4724], ["Si", 0.3333, 0.3333, 0.4724], ["Si", 0.5, 0.6667, 0.4724], ["Si", 0.5, 0.1667, 0.4724], ["Si", 0.6667, 0.5, 0.4724], ["Si", 0.8333, 0.8333, 0.4724], ["Si", 0.6667, 1.0, 0.4724], ["Si", 0.8333, 0.3333, 0.4724], ["Si", 0.0, 0.6667, 0.4724], ["Si", 0.0, 0.1667, 0.4724], ["C", 0.1667, 0.6667, 0.4591], ["C", 0.3333, 0.0, 0.4591], ["C", 0.1667, 0.1667, 0.4591], ["C", 0.3333, 0.5, 0.4591], ["C", 0.5, 0.8333, 0.4591], ["C", 0.5, 0.3333, 0.4591], ["C", 0.6667, 0.6667, 0.4591], ["C", 0.8333, 0.0, 0.4591], ["C", 0.6667, 0.1667, 0.4591], ["C", 0.8333, 0.5, 0.4591], ["C", 0.0, 0.8333, 0.4591], ["C", 0.0, 0.3333, 0.4591], ["Si", 0.1667, 0.6667, 0.4192], ["Si", 0.3333, 0.0, 0.4192], ["Si", 0.1667, 0.1667, 0.4192], ["Si", 0.3333, 0.5, 0.4192], ["Si", 0.5, 0.8333, 0.4192], ["Si", 0.5, 0.3333, 0.4192], ["Si", 0.6667, 0.6667, 0.4192], ["Si", 0.8333, 0.0, 0.4192], ["Si", 0.6667, 0.1667, 0.4192], ["Si", 0.8333, 0.5, 0.4192], ["Si", 0.0, 0.8333, 0.4192], ["Si", 0.0, 0.3333, 0.4192], ["C", 1.0, 0.5, 0.4061], ["C", 0.1667, 0.8333, 0.4061], ["C", 0.0, 0.0, 0.4061], ["C", 0.1667, 0.3333, 0.4061], ["C", 0.3333, 0.6667, 0.4061], ["C", 0.3333, 0.1667, 0.4061], ["C", 0.5, 0.5, 0.4061], ["C", 0.6667, 0.8333, 0.4061], ["C", 0.5, 1.0, 0.4061], ["C", 0.6667, 0.3333, 0.4061], ["C", 0.8333, 0.6667, 0.4061], ["C", 0.8333, 0.1667, 0.4061], ["Si", 1.0, 0.5, 0.3661], ["Si", 0.1667, 0.8333, 0.3661], ["Si", 0.0, 0.0, 0.3661], ["Si", 0.1667, 0.3333, 0.3661], ["Si", 0.3333, 0.6667, 0.3661], ["Si", 0.3333, 0.1667, 0.3661], ["Si", 0.5, 0.5, 0.3661], ["Si", 0.6667, 0.8333, 0.3661], ["Si", 0.5, 1.0, 0.3661], ["Si", 0.6667, 0.3333, 0.3661], ["Si", 0.8333, 0.6667, 0.3661], ["Si", 0.8333, 0.1667, 0.3661], ["C", 0.1667, 0.6667, 0.3527], ["C", 0.3333, 0.0, 0.3527], ["C", 0.1667, 0.1667, 0.3527], ["C", 0.3333, 0.5, 0.3527], ["C", 0.5, 0.8333, 0.3527], ["C", 0.5, 0.3333, 0.3527], ["C", 0.6667, 0.6667, 0.3527], ["C", 0.8333, 0.0, 0.3527], ["C", 0.6667, 0.1667, 0.3527], ["C", 0.8333, 0.5, 0.3527], ["C", 0.0, 0.8333, 0.3527], ["C", 0.0, 0.3333, 0.3527], ["H", 0.1667, 0.6667, 0.3301], ["H", 0.3333, 0.0, 0.3301], ["H", 0.1667, 0.1667, 0.3301], ["H", 0.3333, 0.5, 0.3301], ["H", 0.5, 0.8333, 0.3301], ["H", 0.5, 0.3333, 0.3301], ["H", 0.6667, 0.6667, 0.3301], ["H", 0.8333, 0.0, 0.3301], ["H", 0.6667, 0.1667, 0.3301], ["H", 0.8333, 0.5, 0.3301], ["H", 0.0, 0.8333, 0.3301], ["H", 0.0, 0.3333, 0.3301], ["Si", 0.9971, 0.5049, 0.0001], ["Si", 0.1667, 0.8404, 0.9997], ["Si", 0.0042, 0.0111, 0.9987], ["Si", 0.1679, 0.333, 0.0006], ["Si", 0.3304, 0.6678, 0.9993], ["Si", 0.3362, 0.1699, 0.0012], ["Si", 0.4999, 0.5033, 0.9997], ["Si", 0.6692, 0.8406, 0.9989], ["Si", 0.4975, 0.0011, 0.9992], ["Si", 0.6674, 0.3347, 0.0024], ["Si", 0.8346, 0.6658, 0.9997], ["Si", 0.8316, 0.1703, 0.9989], ["C", 0.1654, 0.6706, 0.0127], ["C", 0.3338, 0.0028, 0.014], ["C", 0.1693, 0.1688, 0.0142], ["C", 0.333, 0.5024, 0.0129], ["C", 0.4995, 0.8342, 0.0124], ["C", 0.5008, 0.3375, 0.0142], ["C", 0.6684, 0.6711, 0.0117], ["C", 0.8355, 0.0058, 0.0126], ["C", 0.6657, 0.1661, 0.0134], ["C", 0.833, 0.5019, 0.0149], ["C", 0.998, 0.8383, 0.0119], ["C", 1.0, 0.3369, 0.0122], ["Si", 0.1665, 0.6675, 0.0528], ["Si", 0.3335, 0.0003, 0.0533], ["Si", 0.167, 0.1665, 0.0535], ["Si", 0.3334, 0.5004, 0.0529], ["Si", 0.4999, 0.8334, 0.0526], ["Si", 0.4998, 0.3341, 0.0536], ["Si", 0.6671, 0.6676, 0.0525], ["Si", 0.8338, 0.0011, 0.0527], ["Si", 0.6665, 0.1659, 0.0532], ["Si", 0.8335, 0.5006, 0.0538], ["Si", 0.9995, 0.8345, 0.0525], ["Si", 0.9997, 0.3338, 0.0527], ["C", 0.1667, 0.5, 0.0664], ["C", 0.3333, 0.8333, 0.0664], ["C", 0.1667, 1.0, 0.0664], ["C", 0.3333, 0.3333, 0.0664], ["C", 0.5, 0.6667, 0.0664], ["C", 0.5, 0.1667, 0.0664], ["C", 0.6667, 0.5, 0.0664], ["C", 0.8333, 0.8333, 0.0664], ["C", 0.6667, 1.0, 0.0664], ["C", 0.8333, 0.3333, 0.0664], ["C", 0.0, 0.6667, 0.0664], ["C", 0.0, 0.1667, 0.0664], ["Si", 0.1667, 0.5, 0.1064], ["Si", 0.3333, 0.8333, 0.1064], ["Si", 0.1667, 1.0, 0.1064], ["Si", 0.3333, 0.3333, 0.1064], ["Si", 0.5, 0.6667, 0.1064], ["Si", 0.5, 0.1667, 0.1064], ["Si", 0.6667, 0.5, 0.1064], ["Si", 0.8333, 0.8333, 0.1064], ["Si", 0.6667, 1.0, 0.1064], ["Si", 0.8333, 0.3333, 0.1064], ["Si", 0.0, 0.6667, 0.1064], ["Si", 0.0, 0.1667, 0.1064], ["C", 0.1667, 0.6667, 0.1197], ["C", 0.3333, 0.0, 0.1197], ["C", 0.1667, 0.1667, 0.1197], ["C", 0.3333, 0.5, 0.1197], ["C", 0.5, 0.8333, 0.1197], ["C", 0.5, 0.3333, 0.1197], ["C", 0.6667, 0.6667, 0.1197], ["C", 0.8333, 0.0, 0.1197], ["C", 0.6667, 0.1667, 0.1197], ["C", 0.8333, 0.5, 0.1197], ["C", 0.0, 0.8333, 0.1197], ["C", 0.0, 0.3333, 0.1197], ["Si", 0.1667, 0.6667, 0.1595], ["Si", 0.3333, 0.0, 0.1595], ["Si", 0.1667, 0.1667, 0.1595], ["Si", 0.3333, 0.5, 0.1595], ["Si", 0.5, 0.8333, 0.1595], ["Si", 0.5, 0.3333, 0.1595], ["Si", 0.6667, 0.6667, 0.1595], ["Si", 0.8333, 0.0, 0.1595], ["Si", 0.6667, 0.1667, 0.1595], ["Si", 0.8333, 0.5, 0.1595], ["Si", 0.0, 0.8333, 0.1595], ["Si", 0.0, 0.3333, 0.1595], ["C", 1.0, 0.5, 0.1727], ["C", 0.1667, 0.8333, 0.1727], ["C", 0.0, 0.0, 0.1727], ["C", 0.1667, 0.3333, 0.1727], ["C", 0.3333, 0.6667, 0.1727], ["C", 0.3333, 0.1667, 0.1727], ["C", 0.5, 0.5, 0.1727], ["C", 0.6667, 0.8333, 0.1727], ["C", 0.5, 1.0, 0.1727], ["C", 0.6667, 0.3333, 0.1727], ["C", 0.8333, 0.6667, 0.1727], ["C", 0.8333, 0.1667, 0.1727], ["Si", 1.0, 0.5, 0.2127], ["Si", 0.1667, 0.8333, 0.2127], ["Si", 0.0, 0.0, 0.2127], ["Si", 0.1667, 0.3333, 0.2127], ["Si", 0.3333, 0.6667, 0.2127], ["Si", 0.3333, 0.1667, 0.2127], ["Si", 0.5, 0.5, 0.2127], ["Si", 0.6667, 0.8333, 0.2127], ["Si", 0.5, 1.0, 0.2127], ["Si", 0.6667, 0.3333, 0.2127], ["Si", 0.8333, 0.6667, 0.2127], ["Si", 0.8333, 0.1667, 0.2127], ["C", 0.1667, 0.6667, 0.226], ["C", 0.3333, 0.0, 0.226], ["C", 0.1667, 0.1667, 0.226], ["C", 0.3333, 0.5, 0.226], ["C", 0.5, 0.8333, 0.226], ["C", 0.5, 0.3333, 0.226], ["C", 0.6667, 0.6667, 0.226], ["C", 0.8333, 0.0, 0.226], ["C", 0.6667, 0.1667, 0.226], ["C", 0.8333, 0.5, 0.226], ["C", 0.0, 0.8333, 0.226], ["C", 0.0, 0.3333, 0.226], ["H", 0.1667, 0.6667, 0.2486], ["H", 0.3333, 0.0, 0.2486], ["H", 0.1667, 0.1667, 0.2486], ["H", 0.3333, 0.5, 0.2486], ["H", 0.5, 0.8333, 0.2486], ["H", 0.5, 0.3333, 0.2486], ["H", 0.6667, 0.6667, 0.2486], ["H", 0.8333, 0.0, 0.2486], ["H", 0.6667, 0.1667, 0.2486], ["H", 0.8333, 0.5, 0.2486], ["H", 0.0, 0.8333, 0.2486], ["H", 0.0, 0.3333, 0.2486], ["B", 0.9904, 0.7822, 0.625], ["O", 0.5003, 0.7711, 0.6526], ["Hf", 0.3245, 0.955, 0.9374], ["O", 0.6719, 0.398, 0.8392], ["Hf", 0.6942, 0.4998, 0.684], ["O", 0.849, 0.0613, 0.713], ["O", 0.8911, 0.717, 0.7488], ["O", 0.6293, 0.414, 0.7665], ["O", 0.8857, 0.8672, 0.8143], ["O", 0.6306, 0.5938, 0.7193], ["O", 0.4172, 0.5832, 0.891], ["O", 0.9949, 0.004, 0.6124], ["B", 0.7868, 0.9877, 0.7771], ["O", 0.0964, 0.2038, 0.9227], ["O", 0.4591, 0.1837, 0.7477], ["B", 0.8798, 0.5472, 0.9531], ["B", 0.201, 0.7156, 0.6818], ["B", 0.3675, 0.1672, 0.907], ["O", 0.1998, 0.3481, 0.6127], ["B", 0.8916, 0.7439, 0.8114], ["O", 0.338, 0.6738, 0.6129], ["O", 0.7574, 0.6117, 0.8095], ["O", 0.4993, 0.8365, 0.883], ["O", 0.2506, 0.0366, 0.9054], ["O", 0.6104, 0.1807, 0.8646], ["B", 0.7842, 0.1552, 0.9369], ["O", 0.6937, 0.3534, 0.6128], ["B", 0.2632, 0.6469, 0.9384], ["O", 0.3016, 0.2416, 0.7228], ["O", 0.4863, 0.9985, 0.9652], ["O", 0.6906, 0.8994, 0.7998], ["O", 0.4901, 0.1696, 0.919], ["B", 0.9925, 0.2515, 0.8653], ["B", 0.9654, 0.3183, 0.6907], ["O", 0.8141, 0.2663, 0.9183], ["O", 0.1187, 0.149, 0.6664], ["B", 0.4309, 0.0911, 0.6266], ["O", 0.156, 0.8138, 0.6814], ["O", 0.9759, 0.5136, 0.9656], ["O", 0.529, 0.6503, 0.7711], ["B", 0.0168, 0.7811, 0.6774], ["O", 0.3361, 0.4522, 0.654], ["O", 0.5416, 0.9669, 0.8258], ["O", 0.3608, 0.1543, 0.6132], ["B", 0.9216, 0.0186, 0.7341], ["O", 0.85, 0.1324, 0.7807], ["O", 0.1794, 0.6314, 0.7053], ["B", 0.4131, 0.6642, 0.7764], ["O", 0.1149, 0.3813, 0.6995], ["O", 0.1902, 0.5147, 0.926], ["O", 0.8098, 0.4657, 0.6554], ["B", 0.9801, 0.2203, 0.7656], ["O", 0.1639, 0.3107, 0.9666], ["B", 0.7067, 0.0185, 0.7124], ["O", 0.6815, 0.8629, 0.9649], ["O", 0.8398, 0.64, 0.9653], ["B", 0.8218, 0.4346, 0.628], ["O", 0.9553, 0.4849, 0.6144], ["B", 0.4989, 0.7254, 0.8977], ["Hf", 0.6377, 0.009, 0.8634], ["B", 0.0056, 0.6074, 0.8024], ["O", 0.8282, 0.1779, 0.9643], ["O", 0.0272, 0.1545, 0.7478], ["O", 0.2526, 0.688, 0.6577], ["O", 0.7302, 0.8871, 0.849], ["B", 0.6922, 0.3241, 0.8619], ["O", 0.4979, 0.4928, 0.9652], ["O", 0.886, 0.4833, 0.812], ["B", 0.7672, 0.4902, 0.8207], ["O", 0.8066, 0.9184, 0.7558], ["O", 0.8618, 0.6925, 0.6111], ["O", 0.4816, 0.0114, 0.6124], ["O", 0.6453, 0.627, 0.6657], ["B", 0.8141, 0.3875, 0.9094], ["O", 0.6524, 0.8293, 0.6118], ["B", 0.9328, 0.7932, 0.7246], ["O", 0.7962, 0.41, 0.8814], ["Hf", 0.2658, 0.3097, 0.6862], ["O", 0.1264, 0.3425, 0.8677], ["O", 0.3803, 0.0928, 0.7013], ["O", 0.8248, 0.498, 0.9264], ["Hf", 0.5536, 0.6958, 0.6932], ["O", 0.8487, 0.1591, 0.6132], ["O", 0.3516, 0.1772, 0.9662], ["B", 0.4389, 0.1693, 0.6773], ["O", 0.0156, 0.7405, 0.8079], ["B", 0.2159, 0.5263, 0.7048], ["O", 0.8852, 0.3522, 0.7085], ["O", 0.6685, 0.3359, 0.9681], ["B", 0.3622, 0.7108, 0.6404], ["O", 0.3519, 0.5472, 0.7055], ["O", 0.386, 0.3082, 0.9077], ["O", 0.9248, 0.253, 0.6663], ["B", 0.3343, 0.427, 0.6264], ["O", 0.6629, 0.1219, 0.7134], ["O", 0.2906, 0.7682, 0.924], ["B", 0.743, 0.267, 0.7146], ["O", 0.1251, 0.8266, 0.6131], ["O", 0.7142, 0.0181, 0.9247], ["B", 0.66, 0.8811, 0.9372], ["B", 0.0904, 0.1832, 0.9507], ["O", 0.7494, 0.9228, 0.6573], ["O", 0.1707, 0.859, 0.9658], ["B", 0.7708, 0.8812, 0.8237], ["B", 0.6397, 0.8442, 0.6395], ["O", 0.0386, 0.3654, 0.7707], ["Hf", 0.9365, 0.0952, 0.6442], ["O", 0.0198, 0.0484, 0.9644], ["O", 0.4301, 0.7866, 0.7902], ["O", 0.587, 0.7599, 0.9214], ["Hf", 0.6853, 0.6174, 0.7606], ["O", 0.9697, 0.8038, 0.6528], ["O", 0.4504, 0.0973, 0.6549], ["O", 0.4643, 0.482, 0.6121], ["O", 0.6743, 0.3471, 0.7215], ["O", 0.4833, 0.3177, 0.6764], ["B", 0.1413, 0.5046, 0.776], ["B", 0.543, 0.8838, 0.8057], ["Hf", 0.2463, 0.3978, 0.9042], ["O", 0.1122, 0.6044, 0.7879], ["O", 0.2813, 0.5537, 0.7679], ["O", 0.6006, 0.8771, 0.7115], ["O", 0.9792, 0.9351, 0.7211], ["B", 0.584, 0.3111, 0.7468], ["B", 0.3722, 0.1683, 0.7246], ["O", 0.9142, 0.7101, 0.699], ["Hf", 0.5167, 0.339, 0.9455], ["O", 0.862, 0.1642, 0.8617], ["O", 0.3198, 0.6597, 0.9653]]}, "structure_after_r2scan": {"lattice_angstrom": [[9.228, 5.328, 0.0], [-9.228, 5.328, 0.0], [0.0, 0.0, 47.349]], "sites_fractional": [["Si", 0.9934, 0.4952, 0.5799], ["Si", 0.1599, 0.8306, 0.5784], ["Si", 0.0001, 0.9995, 0.5784], ["Si", 0.1724, 0.3351, 0.5784], ["Si", 0.3353, 0.6679, 0.5788], ["Si", 0.3378, 0.1625, 0.579], ["Si", 0.4959, 0.4958, 0.5781], ["Si", 0.6666, 0.8332, 0.5782], ["Si", 0.4984, 0.0007, 0.5779], ["Si", 0.6725, 0.3364, 0.5785], ["Si", 0.8378, 0.6699, 0.5773], ["Si", 0.837, 0.1636, 0.5801], ["C", 0.1645, 0.6637, 0.5674], ["C", 0.3298, 0.9951, 0.565], ["C", 0.1708, 0.1668, 0.5664], ["C", 0.3341, 0.5025, 0.5646], ["C", 0.5002, 0.8345, 0.5657], ["C", 0.5022, 0.3318, 0.5659], ["C", 0.6657, 0.6644, 0.5665], ["C", 0.833, 0.9982, 0.5651], ["C", 0.6694, 0.1668, 0.5664], ["C", 0.8345, 0.5017, 0.5645], ["C", 0.0002, 0.8353, 0.5638], ["C", 0.0022, 0.3329, 0.5667], ["Si", 0.1658, 0.6656, 0.5262], ["Si", 0.332, 0.9988, 0.5254], ["Si", 0.1676, 0.1664, 0.5259], ["Si", 0.3332, 0.5006, 0.5253], ["Si", 0.5, 0.8337, 0.5256], ["Si", 0.5004, 0.3329, 0.5258], ["Si", 0.6665, 0.6661, 0.5258], ["Si", 0.8331, 0.9997, 0.5256], ["Si", 0.6676, 0.1666, 0.526], ["Si", 0.8336, 0.5002, 0.5253], ["Si", 0.0002, 0.834, 0.5249], ["Si", 0.0004, 0.3334, 0.5262], ["C", 0.1667, 0.5, 0.5124], ["C", 0.3333, 0.8333, 0.5124], ["C", 0.1667, 1.0, 0.5124], ["C", 0.3333, 0.3333, 0.5124], ["C", 0.5, 0.6667, 0.5124], ["C", 0.5, 0.1667, 0.5124], ["C", 0.6667, 0.5, 0.5124], ["C", 0.8333, 0.8333, 0.5124], ["C", 0.6667, 1.0, 0.5124], ["C", 0.8333, 0.3333, 0.5124], ["C", 0.0, 0.6667, 0.5124], ["C", 0.0, 0.1667, 0.5124], ["Si", 0.1667, 0.5, 0.4724], ["Si", 0.3333, 0.8333, 0.4724], ["Si", 0.1667, 1.0, 0.4724], ["Si", 0.3333, 0.3333, 0.4724], ["Si", 0.5, 0.6667, 0.4724], ["Si", 0.5, 0.1667, 0.4724], ["Si", 0.6667, 0.5, 0.4724], ["Si", 0.8333, 0.8333, 0.4724], ["Si", 0.6667, 1.0, 0.4724], ["Si", 0.8333, 0.3333, 0.4724], ["Si", 0.0, 0.6667, 0.4724], ["Si", 0.0, 0.1667, 0.4724], ["C", 0.1667, 0.6667, 0.4591], ["C", 0.3333, 0.0, 0.4591], ["C", 0.1667, 0.1667, 0.4591], ["C", 0.3333, 0.5, 0.4591], ["C", 0.5, 0.8333, 0.4591], ["C", 0.5, 0.3333, 0.4591], ["C", 0.6667, 0.6667, 0.4591], ["C", 0.8333, 0.0, 0.4591], ["C", 0.6667, 0.1667, 0.4591], ["C", 0.8333, 0.5, 0.4591], ["C", 0.0, 0.8333, 0.4591], ["C", 0.0, 0.3333, 0.4591], ["Si", 0.1667, 0.6667, 0.4192], ["Si", 0.3333, 0.0, 0.4192], ["Si", 0.1667, 0.1667, 0.4192], ["Si", 0.3333, 0.5, 0.4192], ["Si", 0.5, 0.8333, 0.4192], ["Si", 0.5, 0.3333, 0.4192], ["Si", 0.6667, 0.6667, 0.4192], ["Si", 0.8333, 0.0, 0.4192], ["Si", 0.6667, 0.1667, 0.4192], ["Si", 0.8333, 0.5, 0.4192], ["Si", 0.0, 0.8333, 0.4192], ["Si", 0.0, 0.3333, 0.4192], ["C", 1.0, 0.5, 0.4061], ["C", 0.1667, 0.8333, 0.4061], ["C", 0.0, 0.0, 0.4061], ["C", 0.1667, 0.3333, 0.4061], ["C", 0.3333, 0.6667, 0.4061], ["C", 0.3333, 0.1667, 0.4061], ["C", 0.5, 0.5, 0.4061], ["C", 0.6667, 0.8333, 0.4061], ["C", 0.5, 1.0, 0.4061], ["C", 0.6667, 0.3333, 0.4061], ["C", 0.8333, 0.6667, 0.4061], ["C", 0.8333, 0.1667, 0.4061], ["Si", 1.0, 0.5, 0.3661], ["Si", 0.1667, 0.8333, 0.3661], ["Si", 0.0, 0.0, 0.3661], ["Si", 0.1667, 0.3333, 0.3661], ["Si", 0.3333, 0.6667, 0.3661], ["Si", 0.3333, 0.1667, 0.3661], ["Si", 0.5, 0.5, 0.3661], ["Si", 0.6667, 0.8333, 0.3661], ["Si", 0.5, 1.0, 0.3661], ["Si", 0.6667, 0.3333, 0.3661], ["Si", 0.8333, 0.6667, 0.3661], ["Si", 0.8333, 0.1667, 0.3661], ["C", 0.1667, 0.6667, 0.3527], ["C", 0.3333, 0.0, 0.3527], ["C", 0.1667, 0.1667, 0.3527], ["C", 0.3333, 0.5, 0.3527], ["C", 0.5, 0.8333, 0.3527], ["C", 0.5, 0.3333, 0.3527], ["C", 0.6667, 0.6667, 0.3527], ["C", 0.8333, 0.0, 0.3527], ["C", 0.6667, 0.1667, 0.3527], ["C", 0.8333, 0.5, 0.3527], ["C", 0.0, 0.8333, 0.3527], ["C", 0.0, 0.3333, 0.3527], ["H", 0.1667, 0.6667, 0.3301], ["H", 0.3333, 0.0, 0.3301], ["H", 0.1667, 0.1667, 0.3301], ["H", 0.3333, 0.5, 0.3301], ["H", 0.5, 0.8333, 0.3301], ["H", 0.5, 0.3333, 0.3301], ["H", 0.6667, 0.6667, 0.3301], ["H", 0.8333, 0.0, 0.3301], ["H", 0.6667, 0.1667, 0.3301], ["H", 0.8333, 0.5, 0.3301], ["H", 0.0, 0.8333, 0.3301], ["H", 0.0, 0.3333, 0.3301], ["Si", 0.9962, 0.5021, 0.0003], ["Si", 0.1653, 0.8371, 0.0001], ["Si", 0.0025, 0.0077, 0.9991], ["Si", 0.1664, 0.3304, 0.0006], ["Si", 0.329, 0.6647, 0.9995], ["Si", 0.3351, 0.1671, 0.0012], ["Si", 0.4981, 0.5001, 0.9999], ["Si", 0.6681, 0.8374, 0.9995], ["Si", 0.4965, 0.9981, 0.9995], ["Si", 0.666, 0.3318, 0.0025], ["Si", 0.8333, 0.6627, 0.9996], ["Si", 0.8298, 0.1667, 0.9991], ["C", 0.1645, 0.668, 0.0128], ["C", 0.3328, 0.0002, 0.014], ["C", 0.1684, 0.1667, 0.0142], ["C", 0.3315, 0.4997, 0.0128], ["C", 0.4984, 0.8314, 0.0124], ["C", 0.4997, 0.3348, 0.0143], ["C", 0.6674, 0.6683, 0.0117], ["C", 0.8342, 0.0029, 0.0128], ["C", 0.6647, 0.1637, 0.0134], ["C", 0.832, 0.4993, 0.0148], ["C", 0.9967, 0.8354, 0.0119], ["C", 0.9987, 0.3341, 0.0119], ["Si", 0.1663, 0.6669, 0.0529], ["Si", 0.3333, 1.0, 0.0533], ["Si", 0.167, 0.1662, 0.0534], ["Si", 0.333, 0.4998, 0.0529], ["Si", 0.4996, 0.8329, 0.0526], ["Si", 0.4996, 0.3336, 0.0536], ["Si", 0.6669, 0.6669, 0.0525], ["Si", 0.8336, 0.0007, 0.0528], ["Si", 0.6663, 0.1655, 0.0532], ["Si", 0.8332, 0.5, 0.0538], ["Si", 0.9991, 0.8339, 0.0526], ["Si", 0.9994, 0.3334, 0.0527], ["C", 0.1667, 0.5, 0.0664], ["C", 0.3333, 0.8333, 0.0664], ["C", 0.1667, 1.0, 0.0664], ["C", 0.3333, 0.3333, 0.0664], ["C", 0.5, 0.6667, 0.0664], ["C", 0.5, 0.1667, 0.0664], ["C", 0.6667, 0.5, 0.0664], ["C", 0.8333, 0.8333, 0.0664], ["C", 0.6667, 1.0, 0.0664], ["C", 0.8333, 0.3333, 0.0664], ["C", 0.0, 0.6667, 0.0664], ["C", 0.0, 0.1667, 0.0664], ["Si", 0.1667, 0.5, 0.1064], ["Si", 0.3333, 0.8333, 0.1064], ["Si", 0.1667, 1.0, 0.1064], ["Si", 0.3333, 0.3333, 0.1064], ["Si", 0.5, 0.6667, 0.1064], ["Si", 0.5, 0.1667, 0.1064], ["Si", 0.6667, 0.5, 0.1064], ["Si", 0.8333, 0.8333, 0.1064], ["Si", 0.6667, 1.0, 0.1064], ["Si", 0.8333, 0.3333, 0.1064], ["Si", 0.0, 0.6667, 0.1064], ["Si", 0.0, 0.1667, 0.1064], ["C", 0.1667, 0.6667, 0.1197], ["C", 0.3333, 0.0, 0.1197], ["C", 0.1667, 0.1667, 0.1197], ["C", 0.3333, 0.5, 0.1197], ["C", 0.5, 0.8333, 0.1197], ["C", 0.5, 0.3333, 0.1197], ["C", 0.6667, 0.6667, 0.1197], ["C", 0.8333, 0.0, 0.1197], ["C", 0.6667, 0.1667, 0.1197], ["C", 0.8333, 0.5, 0.1197], ["C", 0.0, 0.8333, 0.1197], ["C", 0.0, 0.3333, 0.1197], ["Si", 0.1667, 0.6667, 0.1595], ["Si", 0.3333, 0.0, 0.1595], ["Si", 0.1667, 0.1667, 0.1595], ["Si", 0.3333, 0.5, 0.1595], ["Si", 0.5, 0.8333, 0.1595], ["Si", 0.5, 0.3333, 0.1595], ["Si", 0.6667, 0.6667, 0.1595], ["Si", 0.8333, 0.0, 0.1595], ["Si", 0.6667, 0.1667, 0.1595], ["Si", 0.8333, 0.5, 0.1595], ["Si", 0.0, 0.8333, 0.1595], ["Si", 0.0, 0.3333, 0.1595], ["C", 1.0, 0.5, 0.1727], ["C", 0.1667, 0.8333, 0.1727], ["C", 0.0, 0.0, 0.1727], ["C", 0.1667, 0.3333, 0.1727], ["C", 0.3333, 0.6667, 0.1727], ["C", 0.3333, 0.1667, 0.1727], ["C", 0.5, 0.5, 0.1727], ["C", 0.6667, 0.8333, 0.1727], ["C", 0.5, 1.0, 0.1727], ["C", 0.6667, 0.3333, 0.1727], ["C", 0.8333, 0.6667, 0.1727], ["C", 0.8333, 0.1667, 0.1727], ["Si", 1.0, 0.5, 0.2127], ["Si", 0.1667, 0.8333, 0.2127], ["Si", 0.0, 0.0, 0.2127], ["Si", 0.1667, 0.3333, 0.2127], ["Si", 0.3333, 0.6667, 0.2127], ["Si", 0.3333, 0.1667, 0.2127], ["Si", 0.5, 0.5, 0.2127], ["Si", 0.6667, 0.8333, 0.2127], ["Si", 0.5, 1.0, 0.2127], ["Si", 0.6667, 0.3333, 0.2127], ["Si", 0.8333, 0.6667, 0.2127], ["Si", 0.8333, 0.1667, 0.2127], ["C", 0.1667, 0.6667, 0.226], ["C", 0.3333, 0.0, 0.226], ["C", 0.1667, 0.1667, 0.226], ["C", 0.3333, 0.5, 0.226], ["C", 0.5, 0.8333, 0.226], ["C", 0.5, 0.3333, 0.226], ["C", 0.6667, 0.6667, 0.226], ["C", 0.8333, 0.0, 0.226], ["C", 0.6667, 0.1667, 0.226], ["C", 0.8333, 0.5, 0.226], ["C", 0.0, 0.8333, 0.226], ["C", 0.0, 0.3333, 0.226], ["H", 0.1667, 0.6667, 0.2486], ["H", 0.3333, 0.0, 0.2486], ["H", 0.1667, 0.1667, 0.2486], ["H", 0.3333, 0.5, 0.2486], ["H", 0.5, 0.8333, 0.2486], ["H", 0.5, 0.3333, 0.2486], ["H", 0.6667, 0.6667, 0.2486], ["H", 0.8333, 0.0, 0.2486], ["H", 0.6667, 0.1667, 0.2486], ["H", 0.8333, 0.5, 0.2486], ["H", 0.0, 0.8333, 0.2486], ["H", 0.0, 0.3333, 0.2486], ["B", 0.9954, 0.7761, 0.6252], ["O", 0.5097, 0.7603, 0.6539], ["Hf", 0.3223, 0.9506, 0.9384], ["O", 0.6624, 0.3558, 0.8381], ["Hf", 0.7056, 0.4865, 0.6855], ["O", 0.8653, 0.0485, 0.7306], ["O", 0.9087, 0.6764, 0.7492], ["O", 0.6481, 0.3971, 0.7683], ["O", 0.9157, 0.817, 0.8301], ["O", 0.6474, 0.5842, 0.7213], ["O", 0.4256, 0.5645, 0.8928], ["O", 0.997, 0.9967, 0.6126], ["B", 0.8, 0.9114, 0.7902], ["O", 0.0865, 0.1966, 0.9228], ["O", 0.4572, 0.1795, 0.7492], ["B", 0.8769, 0.5404, 0.9532], ["B", 0.2124, 0.7064, 0.6828], ["B", 0.3635, 0.1592, 0.9074], ["O", 0.2001, 0.346, 0.6131], ["B", 0.9118, 0.6986, 0.8187], ["O", 0.3473, 0.6707, 0.6135], ["O", 0.7744, 0.5793, 0.8112], ["O", 0.502, 0.8136, 0.8837], ["O", 0.2463, 0.0288, 0.906], ["O", 0.6079, 0.1485, 0.8666], ["B", 0.783, 0.1454, 0.937], ["O", 0.696, 0.3514, 0.6131], ["B", 0.2636, 0.6435, 0.9384], ["O", 0.2905, 0.215, 0.7221], ["O", 0.4861, 0.995, 0.9654], ["O", 0.706, 0.8127, 0.8119], ["O", 0.488, 0.1647, 0.9189], ["B", 0.0029, 0.2493, 0.8637], ["B", 0.9756, 0.3073, 0.6939], ["O", 0.8107, 0.255, 0.9182], ["O", 0.1263, 0.142, 0.6655], ["B", 0.4318, 0.086, 0.6266], ["O", 0.1663, 0.8039, 0.6823], ["O", 0.9742, 0.509, 0.9656], ["O", 0.5311, 0.6106, 0.7727], ["B", 0.0266, 0.7686, 0.6777], ["O", 0.3389, 0.4459, 0.6543], ["O", 0.5812, 0.9308, 0.8295], ["O", 0.3632, 0.1513, 0.6136], ["B", 0.9376, 0.9816, 0.7447], ["O", 0.8704, 0.0519, 0.7974], ["O", 0.1953, 0.6246, 0.7064], ["B", 0.422, 0.5902, 0.7895], ["O", 0.1271, 0.3734, 0.7009], ["O", 0.192, 0.5124, 0.9253], ["O", 0.8158, 0.4508, 0.6562], ["B", 0.9957, 0.1494, 0.7823], ["O", 0.1618, 0.3061, 0.9664], ["B", 0.7294, 0.0044, 0.7219], ["O", 0.6828, 0.8607, 0.9654], ["O", 0.837, 0.6336, 0.9651], ["B", 0.8251, 0.4283, 0.628], ["O", 0.9581, 0.4809, 0.6144], ["B", 0.5044, 0.7066, 0.899], ["Hf", 0.657, 0.9921, 0.8689], ["B", 0.0143, 0.5509, 0.8083], ["O", 0.824, 0.168, 0.9643], ["O", 0.0449, 0.0927, 0.7626], ["O", 0.2632, 0.6785, 0.6587], ["O", 0.7715, 0.8787, 0.8608], ["B", 0.6817, 0.2914, 0.8626], ["O", 0.4944, 0.4864, 0.9654], ["O", 0.8821, 0.4305, 0.8137], ["B", 0.7658, 0.4462, 0.8207], ["O", 0.8145, 0.8548, 0.766], ["O", 0.8658, 0.6886, 0.6116], ["O", 0.4836, 0.0078, 0.6125], ["O", 0.6535, 0.611, 0.6674], ["B", 0.8062, 0.3747, 0.9097], ["O", 0.6596, 0.8312, 0.6125], ["B", 0.9444, 0.7628, 0.7266], ["O", 0.778, 0.3896, 0.8818], ["Hf", 0.2738, 0.299, 0.6855], ["O", 0.1363, 0.3402, 0.8666], ["O", 0.3945, 0.0835, 0.7027], ["O", 0.8217, 0.4877, 0.9263], ["Hf", 0.5709, 0.6867, 0.6952], ["O", 0.8537, 0.1578, 0.614], ["O", 0.352, 0.1731, 0.9662], ["B", 0.4453, 0.1589, 0.6783], ["O", 0.031, 0.6861, 0.8144], ["B", 0.2307, 0.5186, 0.7057], ["O", 0.8973, 0.3416, 0.7121], ["O", 0.6662, 0.3325, 0.9681], ["B", 0.3721, 0.7028, 0.6411], ["O", 0.3664, 0.5389, 0.707], ["O", 0.3788, 0.2984, 0.9083], ["O", 0.9234, 0.2256, 0.6716], ["B", 0.3354, 0.4229, 0.6264], ["O", 0.6842, 0.1069, 0.7203], ["O", 0.2921, 0.7659, 0.9243], ["B", 0.7552, 0.252, 0.7184], ["O", 0.1296, 0.8238, 0.6131], ["O", 0.7155, 0.0071, 0.924], ["B", 0.6627, 0.871, 0.9377], ["B", 0.0855, 0.1774, 0.951], ["O", 0.7593, 0.9112, 0.6584], ["O", 0.1683, 0.8529, 0.9662], ["B", 0.802, 0.8374, 0.8377], ["B", 0.6479, 0.8363, 0.6405], ["O", 0.046, 0.2895, 0.79], ["Hf", 0.9407, 0.0884, 0.6438], ["O", 0.017, 0.044, 0.9647], ["O", 0.4415, 0.6941, 0.8093], ["O", 0.593, 0.7466, 0.9227], ["Hf", 0.7055, 0.6032, 0.7629], ["O", 0.9779, 0.7929, 0.6535], ["O", 0.4499, 0.0886, 0.655], ["O", 0.4651, 0.4776, 0.6122], ["O", 0.6786, 0.3268, 0.7227], ["O", 0.4896, 0.3077, 0.6781], ["B", 0.1536, 0.4297, 0.792], ["B", 0.5636, 0.8131, 0.8175], ["Hf", 0.2422, 0.3877, 0.9048], ["O", 0.1272, 0.5404, 0.7984], ["O", 0.2923, 0.4647, 0.7868], ["O", 0.6305, 0.8644, 0.7159], ["O", 0.9809, 0.9041, 0.7261], ["B", 0.59, 0.2967, 0.7482], ["B", 0.3732, 0.1548, 0.7252], ["O", 0.9255, 0.6936, 0.6993], ["Hf", 0.5164, 0.337, 0.9454], ["O", 0.872, 0.1636, 0.8605], ["O", 0.3168, 0.6535, 0.9654]]}, "definitions": "The barrier for holes is the channel's valence edge less the insulator's, and that for electrons is the insulator's conduction edge less the channel's. By our own rule, the glass's valence edge passes over one filled level for every 20 anions, which in oxides usually puts it 0.2 to 0.7 eV under the highest, and with nitrogen can put it further. Its conduction edge passes over up to as many empty levels that are spread over fewer than ten atoms.", "run_times": ["r²SCAN and HSE06 on the channel's crystal (8 atoms): 8 s on 16 vCPUs (Intel Xeon).", "melt, quench and vibrations of the glass with PET-MAD, 6 runs (117 atoms): 2,475 to 3,810 s each on 4 vCPUs (AMD EPYC).", "r²SCAN relaxation of the glass in the DFT code, 6 runs (117 atoms): 193 to 796 s each on 16 vCPUs (AMD EPYC).", "levels of the glass in the DFT code, once with HSE06 and twice with dielectric-dependent PBE0, 6 runs (117 atoms): 282 to 565 s each on 16 vCPUs (AMD EPYC, Intel Xeon).", "melt and quench of the insulator on the channel with PET-MAD, 10 runs (297 atoms): 1,082 to 5,995 s each on 16 vCPUs (AMD EPYC).", "r²SCAN relaxation of the stack in the DFT code, 10 runs (393 atoms): 210 to 457 s each on 16 vCPUs (AMD EPYC, Intel Xeon)."]}